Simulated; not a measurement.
{"formula": "TlTeS3", "space_group": "C2/m", "property": "refractive index and optical absorption", "method": {"name": "r²SCAN+rVV10 by independent particles, moved to HSE06's gap, without excitons, local fields, phonons or spin–orbit coupling", "program": "dft", "known_error": "In our tests on 54 crystals with direct gaps over 1.2 eV, it missed the refractive index measured below the gap by 3% on average, while Abbe numbers were about a quarter too high, and absorption near the edge was often only half the measured."}, "notes": ["Local fields, which are strong in a molecule or a molecular ion, would lower the index most along its bonds, and can halve the birefringence. If p, d or f levels of Tl and Te form a band edge, spin–orbit coupling mixes them, which can brighten a weak or forbidden transition, though not one that parity forbids, and can shrink the spread between polarisations.", "Coordinates of k are in the reciprocal axes of the conventional cell.", "The remaining notes are on the crystal's structure and ground state.", "Without spin–orbit coupling, a narrow gap in r²SCAN+rVV10 of a compound of Sb, Te, Hg or Tl can be too wide as well as too narrow."], "caution": "Some of these results are doubtful; see the notes after them.", "values": {"refractive_index_at_long_wavelengths": 3.45, "electronic_permittivity": 11.9, "refractive_index_at_589_nm": 4.5, "refractive_index_at_589_nm_by_polarisation": {"at 17° from c": 3.67, "at 11° from a": 4.59, "along b": 5.12}, "birefringence_at_long_wavelengths": 0.55, "birefringence_at_589_nm": 1.453, "abbe_number": null, "onset_of_direct_absorption_at_1_per_μm_eV": 1.47, "onset_above_band_gap_eV": 0.59, "onset_of_direct_absorption_at_10_per_μm_eV": 1.91, "direct_absorption_at_589_nm_per_μm": 23, "efficiency_of_an_ideal_solar_cell_0.5_μm_thick_by_direct_absorption_percent": 16.2}, "structure": {"cell": {"a": 13.231, "b": 3.862, "c": 10.099, "beta": 96.53}, "sites": [["Tl", "4i", 0.1332, 0, 0.4196], ["Te", "4i", 0.3584, 0, 0.1472], ["S", "4i", -0.0036, 0, 0.8981], ["S", "4i", 0.266, 0, 0.8136], ["S", "4i", 0.4432, 0, 0.3664]], "relaxed_in": "r²SCAN+rVV10", "starting_structure": "a calculated one from the Alexandria database"}, "ground_state": {"method": "r²SCAN+rVV10", "program": "dft", "energy_above_hull_meV_per_atom": 46, "magnetic_order": "none"}, "notes_on_the_results": {"notes": ["Every transition is moved up by 0.41 eV, which makes the least direct gap 1.38 eV, as in HSE06. The band gap in HSE06 is 0.88 eV, and without phonons nothing is absorbed between the two.", "The transition across r²SCAN+rVV10's least direct gap, at a point near k = (0.92, 0, −0.08), is weak: its Kane energy 2|p|²/m is 0.11 eV, as a mean over polarisations. The first transition at that point whose mean Kane energy is 1 eV or more lies 0.30 eV higher.", "Some polarisation reaches 1 per μm at 1.45 eV, and at 1.59 eV all of them do, a spread of 0.14 eV. The first polarisation lies at 40° from c and the last at 31° from a, 75° apart.", "Up to 8 eV, the mean ε₂, smoothed by 0.1 eV, has a peak of 15 at 2.8 eV.", "Light of 589 nm lies above the direct gap, so the index there is the real part of a complex one, which we haven't tested and which can change fast with the wavelength. The mean index doesn't rise from 656 nm to 486, where it is 4.35 and 4.27, so it has no Abbe number.", "Sunlight (AM1.5G) offers 52.1 mA/cm² above the band gap of 0.88 eV, of which a film 500 nm thick on a mirror, with no reflection at its front, absorbs 30.3 by direct transitions. With only the radiative loss of a perfect absorber with that gap, a film's efficiency would be 16.2%. With so indirect a gap a real film also absorbs with a phonon's help, as silicon does, and could be far more efficient.", "Spin–orbit coupling, which is left out, narrows the least direct gap by 0.13 eV, and may move the onsets by as much.", "The onsets share the error of HSE06's gap. In our tests on 27 semiconductors to which it gave under 1 eV, HSE06 missed the measured gap by 0.2 eV on average."]}, "run_times": {"this_property": ["HSE06 single point with band energies (10 atoms, 60 k-points, bands at 5 k-points): 34 s on 16 vCPUs (Intel Xeon).", "r²SCAN+rVV10 single point with independent-particle optics (10 atoms, 144 k-points, 94 bands, k·p interpolation between the k-points): 1.8 min on 4 vCPUs (Intel Xeon).", "r²SCAN+rVV10 single point with independent-particle optics (10 atoms, 144 k-points, 1 k-point for the optics, 16 empty bands): 54 s on 4 vCPUs (Intel Xeon).", "Together these used 20 vCPU-minutes."]}}